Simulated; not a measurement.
{"formula": "Sb2O2(CO3)", "space_group": "Cm", "property": "electronic permittivity and Born charges", "method": {"name": "HSE06 perturbation theory, with the ions held, on the structure from r²SCAN+rVV10", "program": "dft", "known_error": "In our tests of HSE06 on 19 crystals without moments, the electronic permittivity was typically 2% from the measured one, and at worst 35% too low."}, "notes": ["The indices and the reflectance, at normal incidence, hold well below the gap and above the vibrations, and the polarisability is by Clausius and Mossotti's relation. A single permittivity is a mean over directions, and the single index and the reflectance follow from the mean electronic permittivity. The principal indices are listed lowest first, and the birefringence is their spread.", "Tensors have x along a and y in the plane of a and b, and a Born tensor is that of the atom at its site's listed position, with a row for each direction of the field. An element's sites are numbered in the structure's order.", "The structure's stability wasn't tested in HSE06.", "The values leave out spin–orbit coupling.", "The remaining notes are on the crystal's structure and ground state.", "The gap in r²SCAN+rVV10 is typically 20 to 30% too narrow, by our tests."], "structure": {"cell": {"a": 5.548, "b": 12.503, "c": 4.148, "beta": 128.42}, "sites": [["Sb", "4b", 0, 0.1573, 0], ["C", "2a", 0.4412, 0, 0.759], ["O", "2a", 0.7044, 0, 0.0999], ["O", "4b", 0.3082, 0.0911, 0.5891], ["O", "4b", 0.3671, 0.2503, 0.2397]], "relaxed_in": "r²SCAN+rVV10", "starting_structure": "a calculated one from the Alexandria database"}, "values": {"electronic_permittivity": 3.94, "refractive_index": 1.98, "principal_refractive_indices": [1.879, 2.033, 2.039], "birefringence": 0.16, "reflectance_below_the_gap": 0.109, "electronic_polarisability_Å3_per_formula_unit": 13.3, "electronic_permittivity_tensor": [[3.97, 0, 0.29], [0, 4.13, 0], [0.29, 0, 3.72]], "born_charges_e": [{"site": "Sb", "mean": 3.82, "tensor": [[4.39, 0.41, 0.06], [0.49, 3.54, -0.08], [0.16, 0.07, 3.52]]}, {"site": "C", "mean": 2.86, "tensor": [[1.31, 0, 2.02], [0, 4.62, 0], [1.48, 0, 2.65]]}, {"site": "O1", "mean": -1.95, "tensor": [[-1.86, 0, -0.92], [0, -1.79, 0], [-1.02, 0, -2.19]]}, {"site": "O2", "mean": -2.01, "tensor": [[-1.07, 0.54, -0.59], [0.4, -2.85, 1.48], [-0.38, 1.07, -2.1]]}, {"site": "O3", "mean": -2.27, "tensor": [[-3.04, -1.64, -0.02], [-1.16, -2.1, -0.1], [-0.01, -0.04, -1.65]]}]}, "ground_state": {"method": "r²SCAN+rVV10", "program": "dft", "energy_above_hull_meV_per_atom": 57, "magnetic_order": "none"}, "notes_on_the_results": {"notes": ["Light that passes straight through the layers has indices of 1.986 and 2.033, which differ by 0.046."]}, "run_times": {"this_property": ["HSE06 single point (8 atoms, 24 k-points): 8 s on 16 vCPUs (Intel Xeon).", "HSE06 DFPT permittivity and Born charges with their ground state (8 atoms, 24 k-points, further k-points of its own for the field's response): 29 s on 16 vCPUs (Intel Xeon).", "Together these used 9.9 vCPU-minutes."]}}